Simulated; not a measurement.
{"formula": "Ca2MgCu2", "space_group": "Immm", "property": "orbital make-up of the electronic states", "method": {"name": "r²SCAN, with Löwdin's projections of the states", "program": "our DFT code", "known_error": "In our tests on 61 crystals, our DFT code and VASP agreed within 0.05 eV on a centre and 1 point on a share nine times in ten, but another choice of orbitals often changes a share by 10 to 60% of itself, and typically moves a centre by 0.1 eV, or by 0.3 for an early metal's d and 0.7 for a metal's p."}, "notes": ["Our DFT code projects the states on free atoms' orbitals, made orthogonal by Löwdin's method, and our own script averages over energy, so counts and shares are approximate.", "A shell's centre is the mean energy of the middle 80% of its filled states, over all its element's atoms, and its marks are the means around their 10% and 90% points. Its count includes its share of the bonds, so a formally empty shell has one too.", "Energies are from the Fermi level, and states are counted down to −12 eV. A shell may have gaps between its marks, so its centre is a mean and needn't be a level. Weight in a distant band can pull a mark far out, and the centre too.", "Densities of states are of both spins, and are converged to about 5%, except beside narrow peaks and in dips. Those at the Fermi level are averaged over about 0.1 eV, so beside a steep edge they take in its tail.", "The empty d shell of Ca is projected on for the shares, and not for the counts.", "The d shell of Ca is wide enough to take in part of the neighbours' states, so its weight at the Fermi level can be too high."], "caution": "Some of these results are doubtful; see the notes after them.", "values": {"filled_shells": {"Cu 3d": {"electrons_per_atom": 9.9, "centre_eV": -2.98, "lower_mark_eV": -3.4, "upper_mark_eV": -2.5}}, "states_at_the_fermi_level_per_eV_per_atom": 0.61, "mean_states_per_eV_per_atom_in_ranges_from_the_fermi_level": {"−1.5 to 0 eV": 0.43, "−0.3 to 0 eV": 0.53, "0 to 0.3 eV": 0.57, "0 to 1.5 eV": 0.68}, "shares_at_the_fermi_level_percent": {"Ca 3d": 38, "Cu 3d": 5, "the rest": 57}, "states_at_the_fermi_level_per_eV_per_atom_of_its_element": {"Ca 3d": 0.58, "Cu 3d": 0.071}}, "structure": {"cell": {"a": 4.283, "b": 6.006, "c": 8.917}, "sites": [["Ca", "4i", 0, 0, 0.2962], ["Mg", "2b", 0, 0.5, 0.5], ["Cu", "4g", 0, 0.2942, 0]], "relaxed_in": "r²SCAN", "starting_structure": "a calculated one from the Alexandria database"}, "ground_state": {"method": "r²SCAN", "program": "our DFT code", "energy_above_hull_meV_per_atom": 19, "magnetic_order": "none"}, "notes_on_the_results": {"notes": ["Within 1.5 eV of the Fermi level the density of states, per eV and atom and averaged over about 0.1 eV, is highest (0.90) at +1.20 eV. Within 1.5 eV of the Fermi level it is lowest (0.30) at the lower end of that range.", "The rest of the states lies in shells that aren't named, such as most elements' outer s, or in no orbital, as between the atoms. At the Fermi level it is so large that the named shells are a poor description. Most metals' empty p shells aren't projected on, so their neighbours' counts and shares take in part of that weight."]}, "run_times": {"this_property": ["Our DFT code, r²SCAN single point with density of states, 2 runs (5 atoms, 10×10×10 k-mesh, 19×19×19 k-mesh for the density of states): 26 to 30 s each on 16 vCPUs (AMD EPYC).", "Of these, the runs added for the analysis of the shells (methods run: r²SCAN) used 6.9 vCPU-minutes.", "Of these, the runs added for the analysis of the Fermi level (methods run: r²SCAN) used 8.0 vCPU-minutes.", "A calculation may also rest on runs that weren't added for it."]}}